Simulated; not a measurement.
{"formula": "Bi2Se3", "space_group": "Pnma", "property": "self-trapping of a carrier as a small polaron", "of": {"carrier": "hole"}, "method": {"name": "r²SCAN+rVV10 supercell at one k-point, searched from several distortions in PBEsol, with the carrier's self-interaction avoided by taking its energy from an orbital of the distorted, neutral cell and its forces from a run with a twentieth of it", "program": "VASP 6.6.1, with our DFT code for the permittivities", "known_error": "In 34 cases in oxides and halides, of which only three were free holes, it agreed with measurement on whether a carrier traps itself."}, "notes": ["A starting distortion around a single atom was calculated for Se and Bi.", "Only a few of the crystal's bonds and sites were distorted, so a trap elsewhere isn't ruled out.", "The values leave out spin–orbit coupling.", "The remaining notes are on the crystal's structure and ground state.", "A real form can lie above another if it is made at high pressure or temperature. DFT can also misrank two forms, as r²SCAN puts rutile above anatase, and hcp Co above bcc.", "Without spin–orbit coupling, the gap in r²SCAN+rVV10 of a compound of Pb, Bi or Po can be far wider than the real one, as it is in PbTe and Bi₂Te₃.", "With spin–orbit coupling a gap in r²SCAN+rVV10 is usually too narrow, so it needn't be nearer the real one than the gap without."], "caution": "The crystal's structure or ground state is in some doubt; see the notes after the results.", "values": {"trapping_energy_eV": 0.0}, "structure": {"cell": {"a": 11.963, "b": 4.121, "c": 11.541}, "sites": [["Bi", "4c", 0.0147, 0.25, 0.171], ["Bi", "4c", 0.3449, 0.25, 0.9614], ["Se", "4c", 0.0534, 0.25, 0.633], ["Se", "4c", 0.2161, 0.25, 0.3027], ["Se", "4c", 0.3745, 0.25, 0.5531]], "relaxed_in": "r²SCAN+rVV10", "starting_structure": "a measured one from the Crystallography Open Database"}, "ground_state": {"method": "r²SCAN+rVV10", "program": "our DFT code", "energy_above_hull_meV_per_atom": 11, "magnetic_order": "none"}, "notes_on_the_results": {"notes": ["The supercell has 60 atoms, and its images lie 11.5 Å apart. In that cell, at one mean-value k-point, away from Γ, VASP relaxed six starting distortions with PBEsol, in which none bound the hole, and then the likeliest of them with r²SCAN+rVV10. In r²SCAN+rVV10, at that k-point, the undistorted cell's highest filled orbital is 82% on Se and 18% on Bi, counting only what lies within spheres about the atoms.", "No self-trapped hole was found. From the likeliest starting structure it spread too far to count as localised in both functionals, even when the forces that it exerts on the atoms were artificially increased. So the trapping energy is given as 0. A large polaron, wider than the cell, isn't ruled out.", "The remaining notes are on the crystal's structure and ground state.", "The crystal lies 11 meV per atom above another structure of this formula, a measured one (COD 9011965) in space group R-3m.", "The ground state's band edges weren't searched for again with spin–orbit coupling, so its gap with that may be too wide."]}, "run_times": {"this_property": ["Our DFT code, r²SCAN single point (20 atoms, 20 k-points): 21 s on 4 vCPUs (AMD EPYC).", "Our DFT code, r²SCAN single point (20 atoms, 84 k-points): 16 s on 16 vCPUs (AMD EPYC).", "Our DFT code, r²SCAN single point with band energies, 4 runs (20 atoms, 20 k-points): from 13 s (bands at 22 k-points) to 20 s (bands at 55 k-points) on 16 vCPUs (AMD EPYC), summing to 68 s.", "Our DFT code, r²SCAN DFPT Γ-point phonons, permittivity and Born charges with their ground state (20 atoms, 40 k-points, further k-points of its own for the field's response): 4.8 min on 16 vCPUs (AMD EPYC)."]}}